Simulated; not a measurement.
{"formula": "GdAlO3", "space_group": "Imma", "property": "electric field gradients and quadrupole couplings", "method": {"name": "r²SCAN", "program": "dft", "known_error": "In our tests on 74 crystals, none a known magnet or with a U, 83 quadrupole couplings lay typically 10% from the measured ones, but small ones can be far off, and in four salts with nearly degenerate d orbitals Fe's Mössbauer splittings were mostly 1.6 to 3 times too large."}, "notes": ["The gradients are for atoms at rest. Vzz is the tensor's principal value of largest size. A coupling is the size of eQVzz/h, for the isotope's tabulated quadrupole moment Q (Stone, IAEA, INDC(NDS)-0833, 2021). A site's number counts its element's sites in the structure's order.", "Spin–orbit coupling is left out, which can move the gradients at and beside Gd. In our tests it moved some heavy elements' by next to nothing, and Bi's in Bi₂Se₃ by over half.", "The gradient at Gd is less sure than the known error says: in our tests on three metals, Gd's was 0.4 to 1.6 times the measured one.", "The gradients are those of the magnetic state, whose order, uneven filling of the orbitals or slight distortion can give a site a gradient or an asymmetry that the structure's symmetry forbids. Where it makes a site's atoms differ, the largest is given. An NQR line leaves out the hyperfine field of that order, which would split it.", "The remaining notes are on the crystal's structure and ground state.", "The gap in r²SCAN is typically 20 to 30% too narrow, by our tests.", "r²SCAN can choose the wrong magnetic order, or give one to a crystal that really has none."], "caution": "Some of these results are doubtful; see the notes after them.", "values": {"sites": {"Gd": {"Vzz_1e21_V_per_m2": -13.3, "asymmetry": 0.6, "isotope": "155Gd", "quadrupole_coupling_size_MHz": 409, "highest_NQR_line_MHz": 217}, "Al": {"Vzz_1e21_V_per_m2": -0.27, "asymmetry": 0.47, "Vzz_axis": "at 44° to its shortest bond (to O)", "isotope": "27Al", "quadrupole_coupling_size_MHz": 0.973, "highest_NQR_line_MHz": 0.281}, "O1": {"Vzz_1e21_V_per_m2": -2.16, "asymmetry": 0.99, "isotope": "17O", "quadrupole_coupling_size_MHz": 1.33, "highest_NQR_line_MHz": 0.354}, "O2": {"Vzz_1e21_V_per_m2": 1.89, "asymmetry": 0.25, "isotope": "17O", "quadrupole_coupling_size_MHz": 1.17, "highest_NQR_line_MHz": 0.348}}}, "structure": {"cell": {"a": 5.238, "b": 7.44, "c": 5.287}, "sites": [["Gd", "4e", 0, 0.25, 0.4908], ["Al", "4a", 0, 0, 0], ["O", "4e", 0, 0.25, 0.9221], ["O", "8g", 0.25, 0.0424, 0.25]], "relaxed_in": "r²SCAN", "starting_structure": "a guess, made by putting other elements into another crystal's structure, and relaxing or resizing it with learned potentials"}, "ground_state": {"method": "r²SCAN", "program": "dft", "energy_above_hull_meV_per_atom": 10, "magnetic_order": "antiferromagnetic"}, "notes_on_the_results": {"notes": ["By Löwdin's projections, Al's p orbital along the axis of Vzz holds 0.46 electrons, and the two across it 0.46 each on average. These counts move charge from anions to cations, so they compare only between sites with like neighbours, and to about 0.03 electron. In our tests an imbalance of under 0.2 electron followed the gradient poorly.", "Where the asymmetry is near 1, Vzz's sign and axis say little.", "The remaining notes are on the crystal's structure and ground state.", "The crystal lies 10 meV per atom above another structure of this formula, a measured one (COD 2014561) in space group Pnma."]}, "run_times": {"this_property": ["r²SCAN single point with electric field gradients (10 atoms, 7×7×7 k-mesh, spin-polarised): 53 s on 4 vCPUs (AMD EPYC).", "r²SCAN single point (10 atoms, 7×7×7 k-mesh, spin-polarised): 41 s on 4 vCPUs (AMD EPYC).", "Together these used 6.3 vCPU-minutes."]}}